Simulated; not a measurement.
{"fragment": "O2", "formula": "O2", "covered_by": "hfac*, 3 in the cell, or 1.7 a nm²", "abbreviations": {"hfac": "hexafluoroacetylacetonate, C5HO2F6"}, "face": "Rh(211)", "about": "Part of a network of reactions for the thermal atomic layer deposition of Rh on itself. The slab was cut from the crystal at rev-vdW-DF2's lattice (a = 3.811 Å), and is 8.4 Å thick, with its lowest 50% of atoms held. It has (111) terraces three atoms wide, between (100) steps. In rev-vdW-DF2's tests of this slab with Cl, CO and an adatom, a finer k-mesh than the energies' moved an energy of adsorption by up to 0.02 eV (1.3%), a wider cell (where the site was the same) by 0.006 eV (0.4%), and more held layers by 0.03 eV (1.7%), where the percentages are of those energies' mean size. The clean slab has no moment in rev-vdW-DF2, but r²SCAN+rVV10 has a magnetic state that is 2 meV an atom lower, which isn't used.", "method": "Plane-wave PAW DFT in our DFT code. rev-vdW-DF2 made the structures and vibrations, from starts that learned potentials proposed, and r²SCAN+rVV10, optB88-vdW and RPBE are single points on those structures. optB88-vdW is close kin to rev-vdW-DF2, so their agreement shows little. RPBE has no dispersion, so it binds large fragments too weakly, to the slab and to each other. A star marks what is adsorbed. Energies are electronic, with no zero-point energy unless they say so. PET-MAD ran with D3 dispersion. The slab is Rh120, with its lowest 60 atoms held, in a cell of 1.78 nm² by 27.5 Å, with a dipole correction. Its k-mesh is 2×2 shifted for structures and 2×2 shifted for energies, which are extrapolated from a Gaussian smearing of 0.2 eV. Each energy had a search for lower electronic states. rev-vdW-DF2's also tested for a magnet, and the other methods have spin only where it found one. In a bond or a structure the slab's atoms are marked (s) and the layer's (l), and z is from the slab's highest atom under the layer alone. Atoms count as bonded within 1.22 times the sum of their covalent radii plus 0.1 Å, and hollows of different stacking aren't told apart. Wavenumbers are with the slab held still, so by the reduced mass the stretch of a bond to one of its atoms is too low, by up to about half where that atom is much the lighter. The layer is held still too, so the stretch of a heavy atom's bond to one of its light atoms can be several times too low. The layer's copies are spectators, and whatever the equation names is added to them. Every structure has that same count, which stay whole on the slab but are arranged anew, and its energy is taken against the layer alone, as its own search arranged it, which needn't be the lowest way. What is added can squeeze the spectators into the rest of a small cell, which can cost more than on a wide face at this coverage. Only a metal atom that is added, bare or in a complex, may bond to spectators, and not if one of its ligands is their like. Any other bond to one counts as another species, and so as another step. Whether such a layer would form, or last at a process's temperature, isn't tested here.", "the_layer_alone_in_rev-vdW-DF2": {"copies_by_their_bonds": {"C to 1 Rh (×2); O to 1 Rh (×2)": 3}}, "known_errors": ["Against 9 binding energies of H, O and small molecules on Ru, Rh and Ir, derived from measurements, the mean absolute error was 0.33 eV (29% of the mean size) in rev-vdW-DF2, 0.49 (43%) in r²SCAN+rVV10, 0.33 (29%) in optB88-vdW and 0.29 (25%) in RPBE. In rev-vdW-DF2, all of them were too strong. RPBE's error is mostly that of NH₃ and two alkanes, which it binds too weakly or not at all. In rev-vdW-DF2, 7 differences between them of over 0.2 eV (0.61 on average) were 25% off, and 100% had the right sign. So rev-vdW-DF2 missed our pass mark (0.2 eV and 25%, with differences under 50% off and 85% right in sign). Trends between faces are barely tested. No measured case had a halogen, a precursor or a large ligand, or was on Mo or a compound.", "That check is of clean faces. Among spectators only two values were checked, water's binding among O on Ru and CO's barrier to burning among O on Rh (with 0.44 of a layer, against the measured 0.5), and the mean absolute error was 0.18 eV (20% of the mean size) in rev-vdW-DF2, 0.33 (37%) in r²SCAN+rVV10, 0.18 (21%) in optB88-vdW and 0.27 (30%) in RPBE. These are too few for a pass.", "A lower arrangement may exist. A fragment that is no step's reactant has seldom had such a start.", "Of 161 random states and tops on covered faces, a search twice as long from another seed found one lower by over 0.1 eV for 29 (18%), by 1.12 eV at most, and only a higher one for 25. It found one for 1 of the 2 that had none.", "In 14 random cases with no spin in the narrower cells, VASP's r²SCAN+rVV10 gave the saddles' heights over their two ends within 0.008 eV of this program's on average (1.0% of their mean size), and 0.04 eV at worst."], "search": "The learned potential PET-MAD relaxed 56 starts, and then 32 changes to the lowest. The starts brought the free molecule down onto the layer or into a hole in it, or took its poses from the clean face, so a lower form may lie behind a barrier. Some were set aside, as it broke up (4 starts); it bonded to a spectator (1 start). Another learned potential relaxed the lowest again. DFT relaxed 4 of the proposed structures.", "reaction": "O2(g) → O2*", "its_energy_eV": {"covered": {"rev-vdW-DF2": -2.03, "r²SCAN+rVV10": -1.94, "optB88-vdW": -2.06, "RPBE": -1.25, "range": "0.81 eV, 45% of their mean size (0.12 eV without RPBE)", "signs": "agree"}, "clean": {"rev-vdW-DF2": -2.22, "r²SCAN+rVV10": -2.15, "optB88-vdW": -2.24, "RPBE": -1.64}}, "rise_from_the_clean_face_eV": {"rev-vdW-DF2": 0.19, "r²SCAN+rVV10": 0.2, "optB88-vdW": 0.18, "RPBE": 0.38, "range": "0.20 eV, 84% of their mean size (0.02 eV without RPBE)", "signs": "agree"}, "in_rev-vdW-DF2": {"bonded": "O to 1 Rh (×2)", "bonded_on_the_clean_face": "O to 1 Rh (×2)", "bonds_to_the_slab_Å": {"O1–Rh(s)": [1.92], "O2–Rh(s)": [1.92]}, "own_bonds_Å": {"O1–O2": 1.37}, "bader_charge_e": -0.59, "bader_charges_e": {"O1": -0.3, "O2": -0.3}, "work_function_eV": {"the_layer_alone": 5.8, "with_it": 5.95}, "wavenumbers_cm-1": "67 233 246 455 514 798", "to_the_nearest_spectators_Å": ["O1–O(l) 3.53", "O2–F(l) 3.65", "O1–F(l) 3.67"], "structure_Å": "O1 0.00 0.00 1.72; O2 -0.27 1.35 1.72; Rh(s) -0.37 -0.73 -0.02; Rh(s) -0.90 1.90 -0.01; O(l) 0.91 -3.41 1.88; F(l) 1.81 4.03 3.07; F(l) 2.98 1.29 3.42"}, "notes": ["Some of the clean face's values are from a cell of another width."], "doubts": ["Some of these results are doubtful; see the notes after them."], "notes_on_the_results": {"doubts": ["In rev-vdW-DF2 1 of 4 starts of O2* on the clean face didn't stay as they were. The lowest of those became 2 O*, 1.84 eV below the given state, which may be short-lived.", "On PET-MAD 7 of 40 starts of O2* on the clean face broke up, so it may split as it lands. Its state is only the lowest that stayed whole."]}, "run_times": ["a search for a fragment's layers with the learned potential PET-MAD (218 atoms): 7,872 s on 16 vCPUs (AMD EPYC).", "anneals by molecular dynamics, and relaxations with a learned potential, and not DFT (162 atoms): 142 s on one shared H100.", "relaxations with a learned potential, and not DFT, 2 runs (162 to 164 atoms): 3 s each on one shared H100.", "rev-vdW-DF2 relaxation of a slab in our DFT code, 9 runs (162 to 164 atoms): 321 to 1,949 s each on 16 vCPUs (AMD EPYC, Intel Xeon).", "rev-vdW-DF2 single point on a slab in our DFT code, with a search for lower electronic states, 3 runs (162 to 164 atoms): 86 to 798 s each on 16 vCPUs (AMD EPYC).", "a search for a fragment's poses with the learned potential PET-MAD (122 atoms): 332 s on 16 vCPUs (Intel Xeon).", "a search for a fragment's poses among spectators with the learned potential PET-MAD (164 atoms): 1,072 s on 16 vCPUs (AMD EPYC).", "r²SCAN+rVV10 single point on a slab in our DFT code, with a search for lower electronic states, 2 runs (162 to 164 atoms): 538 to 611 s each on 16 vCPUs (AMD EPYC, Intel Xeon).", "optB88-vdW single point on a slab in our DFT code, with a search for lower electronic states, 2 runs (162 to 164 atoms): 151 to 173 s each on 16 vCPUs (AMD EPYC).", "RPBE single point on a slab in our DFT code, with a search for lower electronic states, 2 runs (162 to 164 atoms): 92 to 100 s each on 16 vCPUs (AMD EPYC).", "rev-vdW-DF2 force constants of an adsorbate by finite differences in our DFT code (164 atoms): 1,539 s on 16 vCPUs (Intel Xeon)."]}